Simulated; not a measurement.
{"formula": "K2SmTbO4", "space_group": "P2/m", "property": "effective masses", "method": {"name": "r²SCAN without spin–orbit coupling or phonons, as the bare bands' conductivity masses, averaged over each edge's carriers at 300 K", "program": "Our DFT code and BoltzTraP2 26.3.1", "known_error": "We have no test with 4f electrons in the core, and in our tests against HSE06 with spin–orbit coupling, r²SCAN's mean masses were 8% off for the electrons of 12 semiconductors and 13% off for the holes of nine, which were mostly too light."}, "notes": ["A carrier's mass is the harmonic mean over directions.", "The distance to the next band is the least at one k-point, among the states within 0.1 eV of the edge.", "Real 4f levels, which are left out, can lie within the gap, and then take the place of a band edge.", "Coordinates of k are in the reciprocal axes of the conventional cell.", "The remaining notes are on the crystal's structure and ground state.", "Sm and Tb are calculated as trivalent, with their 4f electrons held in the core, so those moments and levels are left out. Their PAW files are pslibrary's, regenerated with an added f projector that was set by agreement with VASP.", "The gap in r²SCAN is usually too narrow, unless a real 4f level lies inside it."], "values": {"electron_mass_mₑ": 0.72, "electron_masses_by_direction_mₑ": {"at 12° from [10−1]": 0.66, "across that direction": 0.75}, "electron_density_of_states_mass_mₑ": 0.99, "effective_density_of_conduction_states_at_300_K_per_cm3": 2.5e+19, "conduction_bottom_at": "zone-boundary point k = (0.5, 0.5, −0.5)", "distance_to_the_next_conduction_band_eV": 0.04, "hole_mass_mₑ": 2.3, "hole_masses_by_direction_mₑ": {"along a": 1.7, "along b": 1.7, "normal to the ab plane": 7.0}, "hole_density_of_states_mass_mₑ": 4.3, "effective_density_of_valence_states_at_300_K_per_cm3": 2.3e+20, "valence_top_at": "Γ", "distance_to_the_next_valence_band_eV": 0.0}, "structure": {"cell": {"a": 6.094, "b": 3.518, "c": 6.536, "beta": 108.11}, "sites": [["K", "1a", 0, 0, 0], ["K", "1e", 0.5, 0.5, 0], ["Sm", "1f", 0, 0.5, 0.5], ["Tb", "1g", 0.5, 0, 0.5], ["O", "2m", 0.2347, 0, 0.6896], ["O", "2n", 0.2751, 0.5, 0.3118]], "relaxed_in": "r²SCAN", "starting_structure": "a calculated one from the Alexandria database"}, "ground_state": {"method": "r²SCAN", "program": "our DFT code", "energy_above_hull_meV_per_atom": 3, "magnetic_order_without_4f_moments": "none"}, "notes_on_the_results": {"notes": ["Two bands meet at the valence top, to within 5 meV.", "The remaining notes are on the crystal's structure and ground state.", "Sm's empty 4f level may really lie below the conduction band, and narrow the gap. Tb's filled 4f level can really lie above the anions' bands, and narrow the gap greatly."]}, "run_times": {"this_property": ["Our DFT code, r²SCAN single point with band energies (8 atoms, 72 k-points, bands at 113 k-points): 9 s on 4 vCPUs (Intel Xeon).", "Our DFT code, r²SCAN single point with band energies, 4 runs (8 atoms, 72 k-points): from 5 s (bands at 294 k-points) to 12 s (bands at 257 k-points) on 16 vCPUs (Intel Xeon), summing to 30 s.", "BoltzTraP2, band interpolation and Boltzmann transport (8 atoms, 7 bands, 632 irreducible k-points): 10 s on 4 vCPUs (AMD EPYC).", "Together these used 9.3 vCPU-minutes."]}}